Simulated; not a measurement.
{"title": "On Fe(110) with an adatom, one Fe atom takes 2 Cl and then 2 PMe₃", "sort": "ligands on a metal's adatom", "process": "A model of a step in thermal atomic layer etching. Materials and reagents are varied systematically, so this pair needn't be a known or workable etch.", "surface": "Fe(110) with an adatom. The reacting atom is the added Fe. It starts with 4 Fe as neighbours.", "notation": "Each energy is that of its equation's right side less the left, so it's negative where energy is released. What isn't in square brackets is a gas. PMe₃ is trimethylphosphine.", "series": [{"series": "On metals with an adatom, a metal atom takes 2 Cl and then 2 PMe₃", "what_changes": "the surface", "here": "Fe(110) with an adatom"}, {"series": "On Fe(110) with an adatom, one Fe atom takes 2 Cl and then 2 of a neutral base", "what_changes": "the ligand", "here": "PMe₃"}, {"series": "On Fe(110) with an adatom, one Fe atom takes 2 Cl and then one PMe₃ after another", "what_changes": "their number", "here": 2}], "method": {"slab": "The slab was cut from the crystal at r²SCAN+rVV10's lattice, with 3 atomic layers, of which the lowest is held at the bulk's places. One further atom sits where the crystal would go on. For this record DFT relaxed all but the 25 held atoms of the slab's 76 (Fe₇₆), in a periodic cell of 14.27 by 12.36 Å at 55° (1.44 nm²) that is 25 Å high.", "dft": "Plane-wave PAW DFT in our DFT code, with a cutoff of 570 eV (around which the plane waves fade out), a 3×3 mesh of k-points centred on Γ, Gaussian smearing of 0.1 eV and a dipole correction. Each gas is one molecule in a box, at the same cutoff. Structures were converged on r²SCAN+rVV10's own forces, to 0.03 eV/Å unless a doubt says otherwise, by our optimiser, in which a learned potential only chooses the next point. Each energy is then a single point with a search for lower electronic states, magnetic ones included. That search keeps the metal's magnetic order.", "search": "Each changed surface was searched with the potential PET-MAD-S 1.6, learned from r²SCAN without spin, with D3(BJ) added, in 144 to 192 relaxations from random starts, short hot dynamics and ligands placed anew. The lowest forms were then annealed and ranked again by a second learned potential, for further starts. Only forms in which every ligand is whole and bonded to the reacting atom, and no other metal atom has moved by over 1.6 Å, were counted. Each ligand also had to be no more than 0.3 Å further from the adatom than from the terrace. Molecules' shapes and spins were searched with the learned potential OrbMol-v2. DFT relaxed the lowest one or few of each, and its own lowest is given. A lower form may exist.", "crystal": "The bulk crystal is Fe in the space group Im-3m, relaxed in r²SCAN+rVV10, with a 23×23×23 mesh of k-points."}, "known_errors": ["This sort of step hasn't been checked against measurements on surfaces.", "A search with twice the effort and another seed led DFT to a form of one of the changed surfaces over 0.1 eV lower in 11 of 46 repeated cases (by up to 1.33 eV). Those repeats were made without any deeper search. On halides, slabs with 1.5 to 2.1 times the atoms changed 12 cases' energies by 0.076 eV on average (2.1% of their mean size), and by at most 0.22. VASP, on the same structures and where it found the same total moments, changed 26 cases' energies by 0.035 eV on average (1.3% of their mean size), and by at most 0.18. A finer k-mesh changed 24 cases' energies by 0.007 eV on average (0.2% of their mean size), and by at most 0.08.", "Molecules and crystals passed our check of the changes between like cases, against measured or tabulated enthalpies, which include the vibrations that these energies lack. r²SCAN+rVV10's mean errors, with their shares of the enthalpies' mean size, were 0.17 eV (5%) for 19 sublimations of halides, 0.10 eV (9%) for 13 gaseous dimers and adducts, 0.31 eV (33%) for 9 gas reactions that each exchange two to four F for Cl (half of it from InF₃ alone) and 0.33 eV (35%) for 4 reactions that form gaseous acetylacetonates. In the first two groups its values mostly lie above the enthalpies. On r²SCAN+rVV10's structures the four shares were 4, 8, 50 and 52% in HSE06-D3(BJ); 11, 10, 39 and 46% in rev-vdW-DF2; 43, 42, 41 and 53% in RPBE; 4, 5, 35 and 24% in ωB97M-V.", "Energies are electronic ones, extrapolated to no smearing, with no zero-point, thermal or entropy terms and no spin–orbit coupling. They hold for this slab and coverage, and the slab's size wasn't varied for this case.", "These are differences between minima. No barrier was calculated, nor any decomposition of the ligands, and each gas is the one written molecule, though some would condense or form larger ones."], "doubts": ["Some of these results are doubtful; see the notes after them."], "values": [{"quantity": "energy of the whole removal from this site", "definition": "[the starting surface] + 2 HCl + 2 PMe₃ → [the surface without its Fe atom] + FeCl₂(PMe₃)₂ + H₂", "eV": {"r²SCAN+rVV10": -2.8, "rev-vdW-DF2": -2.43, "RPBE": -2.08}, "agreement": "The 2 methods with dispersion agree on the sign, and span 0.37 eV, or 13% of r²SCAN+rVV10's value. RPBE, without dispersion, has the same sign as r²SCAN+rVV10."}, {"quantity": "energy of the whole removal from the bulk crystal", "definition": "[one Fe atom's share of the bulk crystal] + 2 HCl + 2 PMe₃ → FeCl₂(PMe₃)₂ + H₂", "eV": {"r²SCAN+rVV10": -2.21, "rev-vdW-DF2": -1.59, "RPBE": -1.4}, "agreement": "The 2 methods with dispersion agree on the sign, and span 0.62 eV, or 28% of r²SCAN+rVV10's value. RPBE, without dispersion, has the same sign as r²SCAN+rVV10."}], "notes": ["DFT gave no minimum for the Fe atom with 2 Cl and 2 PMe₃ on it. As it relaxed the proposed forms, a ligand was no longer bonded to the reacting atom. So the values that need it aren't given.", "In the search for the surface with 2 Cl and 1 PMe₃ on its Fe atom, the learned potential met a form 0.87 eV below its own lowest, in which a ligand was no longer bonded to the reacting atom, and which DFT didn't calculate. That form was passed over, so the state may be metastable."], "states": {"about": "All of these are r²SCAN+rVV10's, unless a key names another method. An atom's number is its place in the cell, and a bonded neighbour is any atom within about 1.3 times the sum of the covalent radii. Atoms' moments are Hirshfeld's. Where a molecule has no bound empty level, its LUMO is a state of its box. A d band's centre is taken from 10 eV below the Fermi level to 5 eV above. The dipole is the whole cell's, and is positive where its positive end is on top. Numbers differ from state to state. Positions are those of the reacting atom, its ligands and their bonded neighbours, or of the atoms around a vacancy, with the vacuum along +z.", "each": [{"state": "the starting surface", "formula": "Fe₇₆", "bonded_neighbours_Å": {"Fe76": "Fe63 2.33, Fe64 2.33, Fe59 2.61, Fe68 2.61"}, "bonds_that_tie_it_to_the_surface_Å": {"Fe76": [2.33, 2.33, 2.61, 2.61]}, "bader_charges_e": {"Fe76": 0.1}, "moments_muB": {"cell": 213.09, "Fe76": 3.38}, "work_function_eV": 4.7, "d_band_centres_from_the_fermi_level_eV": {"Fe76": -1.51}, "cell's_moment_by_method_muB": {"r²SCAN+rVV10": 213.1, "rev-vdW-DF2": 197.6, "RPBE": 199.4}, "dipole_e_Å": 0.22, "positions_Å": "Fe59 9.99 2.06 10.01; Fe63 8.53 4.04 9.91; Fe64 11.45 4.04 9.91; Fe68 9.99 6.02 10.01; Fe76 9.99 4.03 11.72"}, {"state": "the surface with 2 Cl and 1 PMe₃ on its Fe atom", "formula": "Fe₇₆PC₃H₉Cl₂", "bonded_neighbours_Å": {"Fe76": "P78 2.34, Fe63 2.35, Fe64 2.44, Fe59 2.48, Cl91 2.46"}, "bonds_that_tie_it_to_the_surface_Å": {"Fe76": [2.35, 2.44, 2.48]}, "ligands'_bonds_to_metal_atoms_Å": ["Cl: Cl77–Fe58 2.65, Cl77–Fe62 2.41, Cl77–Fe63 2.40, Cl77–Fe76 2.74", "PMe₃: P78–Fe76 2.34", "Cl: Cl91–Fe64 2.58, Cl91–Fe68 2.47, Cl91–Fe69 2.49, Cl91–Fe76 2.46"], "rise_from_its_starting_place_Å": 0.11, "bader_charges_e": {"Fe76": 0.48, "Cl77": -0.67, "P78": 1.68, "Cl91": -0.67, "sum over the ligands": -1.21}, "moments_muB": {"cell": 212.51, "Fe76": 3.0, "Cl77": 0.15, "P78": 0.0, "Cl91": 0.15}, "work_function_eV": 3.8, "d_band_centres_from_the_fermi_level_eV": {"Fe76": -1.28}, "dipole_e_Å": 0.94}, {"state": "PMe₃", "formula": "PC₃H₉", "bader_charges_e": {"P1": 1.6}}, {"state": "the surface without its Fe atom", "formula": "Fe₇₅", "other_starts_relaxed_by_dft_lie_higher_by_eV": [0.0, 0.0, 0.0], "moments_muB": {"cell": 209.74}, "work_function_eV": 4.97, "dipole_e_Å": 0.0}, {"state": "FeCl₂(PMe₃)₂", "formula": "FeP₂C₆H₁₈Cl₂", "other_starts_relaxed_by_dft_lie_higher_by_eV": [0.0, 0.47], "bonded_neighbours_Å": {"Fe1": "Cl2 2.20, Cl3 2.20, P17 2.36, P4 2.36"}, "bader_charges_e": {"Fe1": 1.07, "Cl2": -0.68, "Cl3": -0.68, "P4": 1.7, "P17": 1.7}, "moments_muB": {"molecule": 4.0, "Fe1": 3.42, "Cl2": 0.21, "Cl3": 0.21}, "homo_lumo_gap_eV": {"r²SCAN+rVV10": 1.72}, "positions_Å": "Fe1 8.73 10.55 9.71; Cl2 10.55 10.05 10.85; Cl3 6.70 11.15 10.31; P4 9.46 12.30 8.29; C5 8.20 13.00 7.17; C6 10.02 13.75 9.23; C7 10.87 11.96 7.19; H8 7.33 13.29 7.77; H9 7.88 12.24 6.46; H10 8.58 13.86 6.63; H11 10.36 14.55 8.57; H12 9.20 14.12 9.85; H13 10.84 13.45 9.89; H14 11.70 11.57 7.79; H15 11.20 12.86 6.67; H16 10.59 11.20 6.46; P17 8.33 8.65 8.36; C18 7.52 7.31 9.29; C19 7.23 8.86 6.92; C20 9.81 7.83 7.67; H21 6.58 7.68 9.70; H22 8.16 7.02 10.13; H23 7.33 6.44 8.66; H24 7.01 7.90 6.44; H25 7.70 9.52 6.20; H26 6.30 9.31 7.26; H27 9.54 6.91 7.14; H28 10.50 7.61 8.48; H29 10.31 8.51 6.97"}, {"state": "HCl", "formula": "HCl", "bonded_neighbours_Å": {"H1": "Cl2 1.28"}, "bader_charges_e": {"H1": 0.29, "Cl2": -0.29}}, {"state": "H₂", "formula": "H₂", "bonded_neighbours_Å": {"H1": "H2 0.74"}, "bader_charges_e": {"H1": 0.0, "H2": 0.0}}]}, "notes_on_the_results": {"doubts": ["In the surface with 2 Cl and 1 PMe₃ on its Fe atom a ligand lies over 0.3 Å nearer to a terrace atom than to the adatom. No form that DFT relaxed kept to that limit, so it was waived."]}, "run_times": ["r²SCAN+rVV10 relaxation in our DFT code, with the learned potential PET-OMat choosing the steps, 12 runs (75 to 104 atoms): 467 to 3,382 s each on 32 vCPUs (AMD EPYC, Intel Xeon, Intel Xeon 6975P-C).", "r²SCAN+rVV10 single point in our DFT code, with a search for lower electronic states, 12 runs (75 to 104 atoms): 394 to 2,031 s each on 32 vCPUs (AMD EPYC, Intel Xeon, Intel Xeon 6975P-C).", "rev-vdW-DF2 single point in our DFT code, with a search for lower electronic states, 3 runs (75 to 91 atoms): 214 to 463 s each on 32 vCPUs (AMD EPYC, Intel Xeon).", "RPBE single point in our DFT code, with a search for lower electronic states, 3 runs (75 to 91 atoms): 196 to 339 s each on 32 vCPUs (AMD EPYC, Intel Xeon).", "search for low forms with the learned potential PET-MAD and D3(BJ), 5 runs (75 to 104 atoms): 949 to 2,621 s each on 16 vCPUs (AMD EPYC, Intel Xeon).", "anneals by molecular dynamics, and relaxations with a learned potential, and not DFT, 3 runs (75 to 104 atoms): 36 to 93 s each on one shared H100.", "search for a molecule's low forms with the learned potential OrbMol-v2, 4 runs (2 to 29 atoms): 9 to 197 s each on 8 vCPUs (AMD EPYC, Intel Xeon).", "r²SCAN+rVV10 relaxation of a molecule in our DFT code, with the learned potential OrbMol-v2 choosing the steps, 6 runs (2 to 29 atoms): 10 to 1,213 s each on 16 vCPUs (AMD EPYC, Intel Xeon).", "r²SCAN+rVV10 single point of a molecule in our DFT code, with a search for lower electronic states, 3 runs (2 to 13 atoms): 37 to 38 s each on 8 vCPUs (AMD EPYC).", "rev-vdW-DF2 single point of a molecule in our DFT code, with a search for lower electronic states, 3 runs (2 to 13 atoms): 16 to 22 s each on 8 vCPUs (AMD EPYC).", "RPBE single point of a molecule in our DFT code, with a search for lower electronic states, 3 runs (2 to 13 atoms): 8 to 13 s each on 8 vCPUs (AMD EPYC).", "r²SCAN+rVV10 single point of a molecule in our DFT code, with a search for lower electronic states, 3 runs (29 atoms): 153 to 278 s each on 16 vCPUs (AMD EPYC, Intel Xeon).", "rev-vdW-DF2 single point of a molecule in our DFT code, with a search for lower electronic states (29 atoms): 205 s on 16 vCPUs (Intel Xeon).", "RPBE single point of a molecule in our DFT code, with a search for lower electronic states (29 atoms): 109 s on 16 vCPUs (AMD EPYC).", "r²SCAN+rVV10 single point of the bulk crystal in our DFT code, with a search for lower electronic states (1 atoms): 4 s on 16 vCPUs (AMD EPYC).", "rev-vdW-DF2 single point of the bulk crystal in our DFT code, with a search for lower electronic states (1 atoms): 6 s on 16 vCPUs (AMD EPYC).", "RPBE single point of the bulk crystal in our DFT code, with a search for lower electronic states (1 atoms): 4 s on 16 vCPUs (AMD EPYC)."]}